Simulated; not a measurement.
{"formula": "Lu3Y13O24", "space_group": "C2", "property": "relaxed structure and formation energy", "method": {"name": "r²SCAN", "program": "dft", "known_error": "On oxides and halides in our tests, it missed measured formation enthalpies by 0.07 eV per atom and volumes by 1% on average. Its competing phases and elements may have used any of our builds. Put on one zero, their energies agreed within 0.13 meV per atom in nine of ten, but about one magnetic run in fifty ended in another state."}, "notes": ["A learned potential took the relaxation's first steps, and DFT finished it. No distortion of lower symmetry was looked for, except any that an order of spins or orbitals brings, so the crystal may be unstable against one.", "The hull is built from a list of measured and predicted phases of these elements, in the same method. Most of those were relaxed by a learned potential and then loosely by DFT, which in a few left the potential's cell as it was.", "In our tests the cohesive energies of 22 transition metals missed by 0.4 eV per atom on average, and a compound carries its elements' errors in proportion.", "A label such as Lu1 counts that element's sites, in the structure's order.", "The formation energy is relative to hcp Lu (ferromagnetic in r²SCAN, unlike the real metal; the moments lower that metal by about 25 meV per Lu atom), hcp Y (ferromagnetic in r²SCAN, unlike the real metal; the moments lower that metal by about 40 meV per Y atom) and O₂ molecules.", "The gap in r²SCAN is typically 20 to 30% too narrow, by our tests."], "structure": {"cell": {"a": 14.93, "b": 10.558, "c": 10.562, "beta": 134.95}, "sites": [["Lu", "2a", 0, 0, 0], ["Lu", "4c", 0.2496, 0.0335, 0.5321], ["Y", "2a", 0, 0.502, 0], ["Y", "2b", 0, 0.0647, 0.5], ["Y", "2b", 0, 0.5656, 0.5], ["Y", "4c", 0.0315, 0.2825, 0.7822], ["Y", "4c", 0.033, 0.7838, 0.2826], ["Y", "4c", 0.2493, 0.0328, 0.0323], ["Y", "4c", 0.2483, 0.2821, 0.2506], ["Y", "4c", 0.2503, 0.784, 0.2519], ["O", "4c", 0.1067, 0.1515, 0.0104], ["O", "4c", 0.1088, 0.4128, 0.7073], ["O", "4c", 0.1105, 0.6533, 0.2095], ["O", "4c", 0.1107, 0.9132, 0.5118], ["O", "4c", 0.1187, 0.8817, 0.9805], ["O", "4c", 0.1209, 0.6857, 0.7612], ["O", "4c", 0.1217, 0.1824, 0.4787], ["O", "4c", 0.1215, 0.3848, 0.2653], ["O", "4c", 0.1516, 0.1425, 0.7814], ["O", "4c", 0.151, 0.9285, 0.2814], ["O", "4c", 0.1516, 0.4231, 0.0222], ["O", "4c", 0.1528, 0.6403, 0.5207]], "relaxed_in": "r²SCAN", "before_relaxation": {"source": "a guess, made by putting other elements into another crystal's structure, and relaxing or resizing it with learned potentials", "space_group": "C2", "cell": {"a": 14.936, "b": 10.562, "c": 10.562, "beta": 134.98}, "sites": [["Lu", "2a", 0, 0, 0], ["Lu", "4c", 0.2495, 0.033, 0.5313], ["Y", "2a", 0, 0.5015, 0], ["Y", "2b", 0, 0.064, 0.5], ["Y", "2b", 0, 0.565, 0.5], ["Y", "4c", 0.0312, 0.282, 0.7818], ["Y", "4c", 0.033, 0.7834, 0.2823], ["Y", "4c", 0.2491, 0.0322, 0.0322], ["Y", "4c", 0.2485, 0.2821, 0.2508], ["Y", "4c", 0.2499, 0.7832, 0.2515], ["O", "4c", 0.1067, 0.1509, 0.0105], ["O", "4c", 0.1089, 0.4121, 0.7071], ["O", "4c", 0.1105, 0.6525, 0.2095], ["O", "4c", 0.1107, 0.913, 0.5114], ["O", "4c", 0.1185, 0.8813, 0.9806], ["O", "4c", 0.1208, 0.6853, 0.7611], ["O", "4c", 0.122, 0.1817, 0.4787], ["O", "4c", 0.1218, 0.3844, 0.2657], ["O", "4c", 0.1515, 0.142, 0.7814], ["O", "4c", 0.1509, 0.9278, 0.2813], ["O", "4c", 0.1515, 0.4226, 0.0218], ["O", "4c", 0.1528, 0.6401, 0.5207]]}}, "values": {"formation_energy_eV_per_atom": -3.868, "energy_above_hull_meV_per_atom": 2, "cohesive_energy_eV_per_atom": 7.24, "band_gap_eV": 4.51, "gap_is_direct": false, "least_direct_gap_eV": 4.53, "density_g_per_cm3": 5.82, "volume_Å3_per_atom": 14.73, "magnetic_order": "none", "dimensions_of_bonding": 3, "is_polar": true, "nearest_neighbours_Å": {"Lu–O": 2.2, "Y–O": 2.24}, "neighbours": {"Lu1 and Lu2": "6 O at 2.20 to 2.31 Å", "Y1, Y2, Y3, Y4, Y5, Y6, Y7 and Y8": "6 O at 2.24 to 2.34 Å", "O1, O7, O8 and O12": "1 Lu at 2.20 to 2.22 Å and 3 Y at 2.24 to 2.34 Å", "O2, O6, O9 and O11": "4 Y at 2.24 to 2.33 Å", "O3, O4 and O5": "3 Y at 2.24 to 2.28 Å and 1 Lu at 2.29 to 2.31 Å", "O10": "2 Lu at 2.21 and 2.24 Å and 2 Y at 2.30 and 2.34 Å"}, "shortest_distances_of_other_pairs_Å": {"Y–Y": 3.48, "Lu–Y": 3.49}, "lowest_mixture_of_other_formulas": [{"formula": "Y2O3", "space_group": "Ia-3", "share_of_atoms": 0.812, "formation_energy_eV_per_atom": -3.871, "structure_is_from": "the Materials Project"}, {"formula": "Lu2O3", "space_group": "Ia-3", "share_of_atoms": 0.188, "formation_energy_eV_per_atom": -3.86, "structure_is_from": "the Materials Project"}], "energy_above_that_mixture_meV_per_atom": 2}, "notes_on_the_results": {"notes": ["Through its 6 O, Lu1 shares edges with 6 Y, and corners with 2 Lu (Lu–O–Lu 128°) and 4 Y. Through its 6 O, Lu2 shares edges with 6 Y, and corners with 1 Lu (Lu–O–Lu 128°) and 5 Y. Through its 6 O, each Y shares edges with 0 to 3 Lu and 3 to 6 Y, and corners with 0 to 3 Lu and 3 to 6 Y (Y–O–Y 121 to 126°).", "Another structure of this formula, one built by analogy with a form of Tm₃Y₁₃O₂₄, in space group P1, lies 1 meV per atom above the crystal, which counts as a tie, and has nearly the same volume.", "The relaxed crystal is itself among the listed phases, one built by analogy with a form of Gd₃Y₁₃O₂₄.", "No moments survive from a start with parallel spins.", "The band gap is indirect, from a point near k = (0.37, 0, 0) to Γ. At their nearest, the two edges' k-points lie 0.22 Å⁻¹ apart. The least direct gap lies at Γ. Here k is in the reciprocal axes of the conventional cell."]}, "run_times": {"relaxation_and_ground_state": ["The learned potential PET-MAD, first guess at the structure, which DFT may not use (40 atoms): 15 s on 4 vCPUs (Intel Xeon).", "r²SCAN single point, 2 runs (40 atoms): 29 s (24 k-points, spin-polarised) and 32 s (4×4×4 k-mesh) on 16 vCPUs (AMD EPYC).", "r²SCAN relaxation (40 atoms, 24 k-points, 4 steps): 27 s on 16 vCPUs (AMD EPYC).", "r²SCAN single point with band energies, 3 runs (40 atoms, 24 k-points): from 40 s (bands at 34 k-points) to 61 s (bands at 69 k-points) on 16 vCPUs (AMD EPYC), summing to 2.5 min.", "Together these used 64 vCPU-minutes."]}}